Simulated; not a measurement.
{"formula": "Sr2PtGaN", "space_group": "P2_1/m", "property": "Bader charges", "method": {"name": "r²SCAN, with Bader's analysis of the density", "program": "our DFT code", "known_error": "In our tests on over 100 crystals, our DFT code's and VASP's mean charges of an element differed by 0.01 e in the median, and by about 0.3 e at most, in perchlorates, where our DFT code's match a calculation with all the electrons."}, "notes": ["A Bader charge is not an oxidation state: in a salt it's usually smaller, and in an alloy it also counts how the atoms share the space.", "Our own script averages the atoms' charges, and gives any maximum of the density on a bond between two like atoms of a non-metal or metalloid to those atoms.", "Electrons between the atoms, as in an electride, count as an atom's unless the density has a maximum there.", "The values leave out spin–orbit coupling."], "structure": {"cell": {"a": 6.728, "b": 4.126, "c": 8.676, "beta": 109.24}, "sites": [["Sr", "2e", 0.1667, 0.25, 0.3737], ["Sr", "2e", 0.2126, 0.25, 0.9687], ["Pt", "2e", 0.6678, 0.25, 0.3033], ["Ga", "2e", 0.5277, 0.25, 0.7336], ["N", "2e", 0.8214, 0.25, 0.8296]], "relaxed_in": "r²SCAN", "starting_structure": "a calculated one from the Alexandria database"}, "values": {"mean_charges_e": {"Sr": 1.42, "Pt": -1.62, "Ga": 0.56, "N": -1.78}, "mean_basin_volumes_Å3": {"Sr": 19.6, "Pt": 37.8, "Ga": 17.2, "N": 19.5}}, "ground_state": {"method": "r²SCAN", "program": "our DFT code", "energy_above_hull_meV_per_atom": 55, "magnetic_order": "none"}, "run_times": {"this_property": ["Our DFT code, r²SCAN single point with Bader charges (10 atoms, 384 k-points): 14 s on 16 vCPUs (AMD EPYC)."]}}